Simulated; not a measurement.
{"formula": "TaCr2B6", "space_group": "P6/mmm", "property": "plasma frequency and Fermi velocity", "method": {"name": "r²SCAN", "program": "The DFT code and BoltzTraP2 26.3.1", "known_error": "In our tests on 28 metals, its plasma frequencies missed the measured ones by 13% in the median and were mostly too high, most of all in the magnets Fe and FeSn, at 1.7 and 2.6 times the measured."}, "notes": ["BoltzTraP2 interpolated the bands from 231 irreducible k-points. The sums over the Fermi surface are at 300 K, without spin–orbit coupling. The plasma frequency is Drude's, unscreened. All electrons are taken to have one mean free path λ, which isn't calculated. Correlations that make electrons heavier are left out.", "These are the figures of the magnetic order that is given, and can change much with that order.", "The remaining notes are on the crystal's structure and ground state.", "r²SCAN puts the magnetic metals Cr, Fe and Co too low in energy beside many of their compounds, so one that has been made can seem unstable, most of all where that element is among its competing phases.", "r²SCAN can give a metal moments that are too large, or that the real one lacks, and can choose the wrong order."], "values": {"plasma_frequency_eV": 3.77, "rms_fermi_velocity_1e5_m_per_s": 4.52, "resistivity_times_mean_free_path_1e-16_ohm_m2": 16.1, "lowest_plasma_frequency_eV": 3.04, "highest_plasma_frequency_eV": 4.9, "resistivity_times_mean_free_path_along_best_axis_1e-16_ohm_m2": 9.33, "resistivity_times_mean_free_path_along_worst_axis_1e-16_ohm_m2": 25.4}, "structure": {"cell": {"a": 5.214, "c": 3.198}, "sites": [["Ta", "1a", 0, 0, 0], ["Cr", "2c", "1/3", "2/3", 0], ["B", "6k", 0.3374, 0, 0.5]], "relaxed_in": "r²SCAN", "starting_structure": "a calculated one from the Alexandria database"}, "ground_state": {"method": "r²SCAN", "program": "dft", "energy_above_hull_meV_per_atom": 22, "magnetic_order": "antiferromagnetic"}, "notes_on_the_results": {"notes": ["The plasma frequency is 3.04 eV in the ab plane and 4.90 along c, with a root mean square of 3.77. On their own k-mesh, these sums have 0.22 states per eV and atom at the Fermi level.", "The resistivity times λ is 25.4 × 10⁻¹⁶ Ω m² in the ab plane and 9.33 along c, with a harmonic mean of 16.1."]}, "run_times": {"this_property": ["r²SCAN single point with band energies, 3 runs (9 atoms, 1,600 k-points, spin-polarised): from 13 s (bands at 96 k-points) to 22 s (bands at 320 k-points) on 16 vCPUs (Intel Xeon), summing to 48 s.", "BoltzTraP2, band interpolation and Boltzmann transport, 2 runs (9 atoms, 10 bands): 6 s (231 irreducible k-points) and 9 s (96 irreducible k-points) on 4 vCPUs (Intel Xeon).", "Together these used 14 vCPU-minutes."]}}